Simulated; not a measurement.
{"formula": "Sr2CdCl6", "space_group": "P2_1/c", "property": "electric field gradients and quadrupole couplings", "method": {"name": "r²SCAN+rVV10", "program": "dft", "known_error": "In our tests on 74 crystals, 83 quadrupole couplings of various elements lay typically 10% from the measured ones, and within 25% four times in five, though small ones can be far off."}, "notes": ["The gradients are for atoms at rest. Vzz is the tensor's principal value of largest size. A coupling is the size of eQVzz/h, for the isotope's tabulated quadrupole moment Q (Stone, IAEA, INDC(NDS)-0833, 2021). A site's number counts its element's sites in the structure's order.", "The remaining notes are on the crystal's structure and ground state.", "The gap of a halide in r²SCAN+rVV10 is typically 25 to 35% too narrow, by our tests."], "caution": "Some of these results are doubtful; see the notes after them.", "structure": {"cell": {"a": 6.498, "b": 7.645, "c": 11.239, "beta": 123.82}, "sites": [["Sr", "4e", 0.2861, 0.1114, 0.7454], ["Cd", "2a", 0, 0, 0], ["Cl", "4e", 0.1359, 0.0353, 0.2608], ["Cl", "4e", 0.2181, 0.6896, 0.0585], ["Cl", "4e", 0.3965, 0.17, 0.0608]], "relaxed_in": "r²SCAN+rVV10", "starting_structure": "a calculated one from the Alexandria database"}, "values": {"sites": {"Sr": {"Vzz_1e21_V_per_m2": -3.35, "asymmetry": 0.16, "isotope": "87Sr", "quadrupole_coupling_size_MHz": 24.7, "highest_NQR_line_MHz": 4.11}, "Cd": {"Vzz_1e21_V_per_m2": -3.96, "asymmetry": 0.97}, "Cl1": {"Vzz_1e21_V_per_m2": 5.13, "asymmetry": 0.84, "Vzz_axis": "at 13° to its shortest bond (to Cd)", "isotope": "35Cl", "quadrupole_coupling_size_MHz": 10.1, "highest_NQR_line_MHz": 5.63}, "Cl2": {"Vzz_1e21_V_per_m2": -6.35, "asymmetry": 0.8, "Vzz_axis": "at 77° to its shortest bond (to Cd)", "isotope": "35Cl", "quadrupole_coupling_size_MHz": 12.6, "highest_NQR_line_MHz": 6.91}, "Cl3": {"Vzz_1e21_V_per_m2": 3.46, "asymmetry": 0.58, "Vzz_axis": "towards a neighbouring Cd", "isotope": "35Cl", "quadrupole_coupling_size_MHz": 6.83, "highest_NQR_line_MHz": 3.6}}}, "ground_state": {"method": "r²SCAN+rVV10", "program": "dft", "energy_above_hull_meV_per_atom": 16, "magnetic_order": "none"}, "notes_on_the_results": {"notes": ["By Löwdin's projections, Cl1's p orbital along the axis of Vzz holds 1.81 electrons, and the two across it 1.86 each on average; Cl2's p orbital along the axis of Vzz holds 1.90 electrons, and the two across it 1.83 each on average; Cl3's p orbital along the axis of Vzz holds 1.83 electrons, and the two across it 1.85 each on average. These counts move charge from anions to cations, so they compare only between sites with like neighbours, and to about 0.03 electron. In our tests an imbalance of under 0.2 electron followed the gradient poorly.", "Where the asymmetry is near 1, Vzz's sign and axis say little."]}, "run_times": {"this_property": ["r²SCAN+rVV10 single point with electric field gradients (18 atoms, 90 k-points): 12 s on 16 vCPUs (Intel Xeon).", "r²SCAN+rVV10 single point (18 atoms, 90 k-points): 17 s on 16 vCPUs (Intel Xeon).", "Together these used 7.7 vCPU-minutes."]}}